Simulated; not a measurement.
{"formula": "CoAsS", "space_group": "Pmn2_1", "property": "point defect", "of": {"defect": "Br on S's site"}, "method": {"name": "HSE06 supercell at one k-point, with the atoms held where r²SCAN left them after a search in PBEsol, and corrected for its size", "program": "VASP 6.6.1, with our DFT code for the band gap and the permittivities, our DFT code for the step to the valence-band top, and pydefect 0.10.1 for the correction", "known_error": "Twenty donors' levels were 0.13 eV from measured ones on average, but the eight deeper than 0.1 eV were 0.3 off and the worst 1.2; those tests had no host whose gap r²SCAN closes. Any check of this hybrid's levels against measurement, here or in the notes, used r²SCAN's step from the supercell's highest filled level to the valence-band top. None was repeated with the hybrid's own step, which is used here. That step is calculated in our DFT code, and is taken to be the same in VASP."}, "notes": ["Only the nearest neighbours are listed, so longer bonds may be left out.", "HSE06 may make the gap of a non-magnetic compound of Co far too wide, as it does pyrite's by over 1 eV, so levels may lie nearer one edge or both than is given."], "caution": "Some of these results are doubtful; see the notes after them.", "structure": {"cell": {"a": 3.467, "b": 4.585, "c": 5.546}, "sites": [["Co", "2a", 0, 0.2388, 0], ["As", "2a", 0, 0.4585, 0.3758], ["S", "2a", 0, 0.0512, 0.6258]], "relaxed_in": "r²SCAN", "starting_structure": "a measured one from the Crystallography Open Database"}, "values": {"host_band_gap_eV": 0.82, "stable_charges": [1, 0], "further_charges_may_be_stable": true, "transition_levels": [{"charges": "+1/0", "above_valence_band_eV": 0.5, "below_conduction_band_eV": 0.32}]}, "ground_state": {"method": "r²SCAN", "program": "our DFT code", "energy_above_hull_meV_per_atom": 0, "magnetic_order": "none"}, "notes_on_the_results": {"notes": ["Charges from +1 to −1 were calculated, in a supercell of 60 atoms whose images lie 10.0 Å apart. There, at one mean-value k-point, away from Γ, VASP relaxed ten defect structures with PBEsol, and then, with r²SCAN, the best at each charge that the defect held. A relaxation stops, often at its first step in the second functional, once it is predicted to gain under 4 meV more in the first or 8 meV in the second, and that gain is counted. One that runs out of steps may have up to 50 meV left. The size correction (after Kumagai and Oba) uses a static permittivity of 20 to 23 by axis. That permittivity may not be converged.", "VASP then ran HSE06 on two of the defect's structures and on the perfect cell, with the atoms held. Those are the states that were stable in r²SCAN or might become so, and the hybrid hasn't tested any other charge. The valence-band top is the perfect cell's highest level, moved by HSE06's own step from its k-point to the true top, and the gap of 0.8 eV is HSE06's by our DFT code. The step from the perfect cell's highest filled level to the valence-band top is 0.74 eV, by two HSE06 runs in our DFT code on r²SCAN's structures: the perfect supercell at its one k-point, and the crystal's own cell on a k-mesh. Having only one k-point shifts that level, usually downwards through the exact exchange, and counting the step from it cancels that error.", "As the Fermi level rises through the gap, the defect's charge goes from +1 to 0. (+1/0) lies 0.50 eV above the valence-band top and 0.32 eV below the conduction-band bottom. No negative state was found to be stable in the gap.", "Counting from the valence-band top, the study from r²SCAN's energies, in the same gap, has (+1/0) shallow, about 0.023 eV from the conduction-band bottom by a hydrogen-like model.", "At a charge of +1, it has 3 Co at 2.31 to 2.40 Å and 1 As at 2.53 Å, where S had 3 Co at 2.25 to 2.29 Å and 1 As at 2.33 Å. At a charge of 0, with one unpaired electron and 54% of the atoms' spin on two Co, it has 3 Co at 2.31 to 2.41 Å and 1 As at 2.53 Å, where S had 3 Co at 2.25 to 2.29 Å and 1 As at 2.33 Å.", "At a charge of −1 the extra electrons spread widely from each of the search's usual starting structures that settled in PBEsol, whose conduction band lies too low. So four distorted starting structures were relaxed again at a k-point where that band lies 0.15 eV higher. None gave a settled structure with those electrons localised in the gap. A DX centre isn't ruled out.", "The remaining notes are on the crystal's structure and ground state.", "The crystal's relaxation began in space group P2_1 with 6 atoms in the primitive cell, and ended within 0.03 Å of the higher symmetry of space group Pmn2_1.", "In r²SCAN, a gap as narrow as this crystal's is often half the real one, or less."]}, "run_times": {"this_property": ["Our DFT code, r²SCAN single point (6 atoms, 96 k-points): 7 s on 4 vCPUs (AMD EPYC).", "Our DFT code, HSE06 single point with band energies (6 atoms, 192 k-points, bands at 5 k-points): 79 s on 16 vCPUs (AMD EPYC).", "Our DFT code, HSE06 single point (6 atoms, 192 k-points): 46 s on 16 vCPUs (AMD EPYC).", "Our DFT code, r²SCAN single point with band energies (6 atoms, 250 k-points, bands at 4 k-points): 9 s on 4 vCPUs (AMD EPYC).", "Our DFT code, r²SCAN DFPT Γ-point phonons, permittivity and Born charges with their ground state (6 atoms, 240 k-points, further k-points of its own for the field's response): 31 s on 16 vCPUs (AMD EPYC).", "pydefect, finite-size charge corrections, 10 runs: 2 to 3 s each on 4 vCPUs (AMD EPYC), summing to 21 s.", "Our DFT code, HSE06 single point of the perfect supercell for the step to the valence-band top (60 atoms, 1 k-point): 11 s on 16 vCPUs (Intel Xeon).", "Our DFT code, HSE06 single point with band edges for the step to the valence-band top (6 atoms, 210 k-points): 7 s on 16 vCPUs (Intel Xeon).", "Its runs, timed or not, include those on the perfect crystal, and the semilocal search for the defect's structures."]}}